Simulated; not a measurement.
{"formula": "Li3PaGe2Se6", "space_group": "C2/m", "property": "relaxed structure and formation energy", "method": {"name": "r²SCAN", "program": "dft", "known_error": "On compounds of Pa to Cm in our tests, with or without rVV10, it missed over 50 measured formation enthalpies by 0.07 to 0.08 eV per atom and 147 volumes by 2.2% on average. Its competing phases and elements may have used any of our builds. Put on one zero, their energies agreed within 0.13 meV per atom in nine of ten, but about one magnetic run in fifty ended in another state."}, "notes": ["A learned potential took the relaxation's first steps, and DFT finished it. No distortion of lower symmetry was looked for, except any that an order of spins or orbitals brings, so the crystal may be unstable against one.", "The values with spin–orbit coupling rest on a further run, with no atom moved. All the others leave it out. With Pa to Cm we haven't tested the coupling's effect on the formation energy against measurement, and it can differ much between functionals and between programs.", "The hull is built from a list of measured and predicted phases of these elements, in the same method. Most of those were relaxed by a learned potential and then loosely by DFT, which in a few left the potential's cell as it was.", "In our tests the cohesive energies of Th to Cm missed by up to 1 eV per atom.", "A label such as Li1 counts that element's sites, in the structure's order.", "Our list of phases has no other structure of this formula, so none was compared.", "Few compounds of Pa have been made, so a missing competing phase is likelier than usual.", "Protactinium has no stable isotope, so this crystal is radioactive.", "With spin–orbit coupling a gap in r²SCAN is usually too narrow, so it needn't be nearer the real one than the gap without."], "values": {"formation_energy_eV_per_atom": -1.063, "energy_above_hull_meV_per_atom": 32, "cohesive_energy_eV_per_atom": 3.9, "band_gap_eV": 1.09, "gap_is_direct": false, "least_direct_gap_eV": 1.13, "density_g_per_cm3": 5.38, "volume_Å3_per_atom": 22.38, "magnetic_order": "none", "formation_energy_with_spin_orbit_eV_per_atom": -1.068, "band_gap_with_spin_orbit_eV": 0.93, "least_direct_gap_with_spin_orbit_eV": 0.96, "dimensions_of_bonding": 3, "is_polar": false, "nearest_neighbours_Å": {"Pa–Se": 2.77, "Ge–Se": 2.8, "Li–Se": 2.81}, "neighbours": {"Li1": "6 Se (4 at 2.81 and 2 at 2.86 Å) [LiSe₆ octahedron]", "Li2": "6 Se (4 at 2.82 and 2 at 2.87 Å) [LiSe₆ octahedron]", "Pa": "6 Se (2 at 2.77 and 4 at 2.78 Å) [PaSe₆ octahedron]", "Ge": "6 Se (2 at 2.80, 2 at 2.82 and 2 at 2.84 Å) [GeSe₆ octahedron, angles 86 to 93°]", "Se1": "1 Pa at 2.77 Å, 2 Ge at 2.80 Å and 3 Li (1 at 2.86 and 2 at 2.87 Å)", "Se2": "1 Pa at 2.78 Å, 3 Li (1 at 2.81 and 2 at 2.82 Å) and 2 Ge at 2.82 and 2.84 Å"}, "shortest_distances_of_other_pairs_Å": {"Li–Ge": 3.91, "Li–Pa": 3.94, "Li–Li": 3.97, "Ge–Ge": 4.0}, "lowest_mixture_of_other_formulas": [{"formula": "Li3PaSe4", "space_group": "P2/c", "share_of_atoms": 0.667, "formation_energy_eV_per_atom": -1.523, "structure_is_from": "Alexandria"}, {"formula": "GeSe2", "space_group": "P2_1/c", "share_of_atoms": 0.25, "formation_energy_eV_per_atom": -0.317, "structure_is_from": "the Materials Project"}, {"formula": "Ge", "share_of_atoms": 0.083}], "energy_above_that_mixture_meV_per_atom": 32}, "structure": {"cell": {"a": 6.994, "b": 12.116, "c": 6.754, "beta": 110.15}, "sites": [["Li", "2a", 0, 0, 0], ["Li", "4g", 0, 0.3281, 0], ["Pa", "2d", 0, 0.5, 0.5], ["Ge", "4h", 0, 0.1651, 0.5], ["Se", "4i", 0.2524, 0, 0.7444], ["Se", "8j", 0.2467, 0.3362, 0.7472]], "relaxed_in": "r²SCAN", "before_relaxation": {"source": "a calculated one from the Alexandria database", "space_group": "C2/m", "cell": {"a": 7.025, "b": 12.173, "c": 6.76, "beta": 110.22}, "sites": [["Li", "2a", 0, 0, 0], ["Li", "4g", 0, 0.3291, 0], ["Pa", "2d", 0, 0.5, 0.5], ["Ge", "4h", 0, 0.1657, 0.5], ["Se", "4i", 0.2536, 0, 0.746], ["Se", "8j", 0.2466, 0.3362, 0.7485]]}}, "notes_on_the_results": {"notes": ["Through its 6 Se, each Li shares edges with 6 Li, 2 Pa and 4 Ge, and corners with 2 Pa and 4 Ge. Through its 6 Se, Pa shares edges with 6 Li and 6 Ge, and corners with 6 Li. Through its 6 Se, Ge shares edges with 6 Li, 3 Pa and 3 Ge, and corners with 6 Li.", "The formation energy is relative to bcc Li, tetragonal Pa, diamond Ge and trigonal Se.", "No moments survive from a start with parallel spins.", "The band gap is indirect, from the zone-boundary point k = (0, 1, 0) to the zone-boundary point k = (0, 1, 0.5). The least direct gap lies at the zone-boundary point k = (0, 1, 0). Here k is in the reciprocal axes of the conventional cell.", "At its size, the gap in r²SCAN is typically 20 to 40% too narrow, by our tests, and can be under half the real one."]}, "run_times": {"relaxation_and_ground_state": ["The learned potential PET-MAD, first guess at the structure, which DFT may not use (12 atoms): 12 s on 4 vCPUs (AMD EPYC).", "r²SCAN single point, 3 runs (12 atoms): from 10 s (3×3×3 k-mesh) to 67 s (135 k-points) on 4 vCPUs (Intel Xeon), summing to 1.7 min.", "r²SCAN relaxation (12 atoms, 80 k-points, 6 steps): 14 s on 16 vCPUs (Intel Xeon).", "r²SCAN single point with band energies (12 atoms, 36 k-points, bands at 70 k-points): 13 s on 16 vCPUs (Intel Xeon).", "r²SCAN single point with band energies, 2 runs (12 atoms, 36 k-points): 29 s (bands at 34 k-points) and 71 s (bands at 50 k-points) on 4 vCPUs (Intel Xeon).", "r²SCAN+SOC single point with band energies, 2 runs (12 atoms, 3×3×3 k-mesh): 6 s (with a search for the band edges over many further k-points) and 8 s (bands at 9 k-points) on 16 vCPUs.", "Together these used 25 vCPU-minutes."]}}